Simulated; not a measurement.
{"material": "In₀.₀₆₂₅Al₀.₅₆₂₅Ga₀.₃₇₅N/Al₀.₈₇₅Ga₀.₁₂₅N on GaN(0001)", "family": "junctions of wurtzite nitrides and oxides", "design": {"substrate": "GaN", "face": "0001", "first": "In0.0625Al0.5625Ga0.375N", "second": "Al0.875Ga0.125N"}, "junction": "In₀.₀₆₂₅Al₀.₅₆₂₅Ga₀.₃₇₅N/Al₀.₈₇₅Ga₀.₁₂₅N on GaN(0001)", "substrate": "GaN", "face": "0001", "method": "VASP. Each layer is strained to the substrate's lattice and relaxed in r²SCAN+rVV10. Its band edges are HSE06's, plus the shift that spin–orbit coupling gives the valence edge in r²SCAN. A superlattice of the two, relaxed in r²SCAN, lines them up. An alloy's conduction edge is the centre of its lowest unfolded valley.", "check_against_measurements": {"summary": "Against ten measured wurtzite junctions, all with GaN or ZnO as one side, changes in the barrier for holes were worse than predicting none. That comes from ScAlN on GaN, which missed a second-hand value (Jin et al., 2020, as quoted by Lonergan et al., 2026) by 0.79 eV. Our DFT code gives the same barrier within 0.01, and the cause is unchecked. Scandium was left out of these rules after that was seen. The other nine missed by 0.07 on average, where their measured barriers average only 0.11 and none is over 0.25, so they miss the bar too. Of four barriers for electrons, two came out at about half the measured value, and one at over twice it. Larger barriers are unchecked, and the gaps weren't scored.", "properties": {"barrier for electrons": {"bar": "missed, with only four measured junctions against the six needed, which were 0.18 eV off on barriers that average 0.33", "least_change_taken_as_resolved": "0.35 eV"}, "barrier for holes": {"bar": "missed, with an error in a change of 0.25 eV, or 0.09 without one junction with scandium, where predicting no change has 0.17 and the bar is half of that", "least_change_taken_as_resolved": "0.35 eV"}}, "failed": {"barrier for holes, counting one junction with scandium, which was then left out of the family": "an error in a change of 0.25 eV, against a bar of 0.09 and 0.17 for predicting no change"}}, "limits": "The atoms are at rest and the interfaces abrupt. Each layer is taken as coherent and uniform, whether or not it could be grown so. This method's gaps are mostly too small, by up to about 0.3 eV in cubic III–V compounds, 0.5 in cubic II–VI ones and 0.9 in ZnO, so it can close a narrow gap that is really open. On this polar face the layers' polarisation gives them fields. The barriers are the steps at the interfaces, without those. An alloy's small cell can split its top valence bands without any strain, which lifts its valence edge. The small cell also mixes the valleys, so the conduction edge can lie 0.3 eV above the cell's lowest level, and is then uncertain by about 0.1. The line-up is the mean over two cuts of the alloy's cell, of which the first is shown.", "definition": "A barrier is the step in energy that a carrier meets in passing from the first layer into the second, as the mean of the superlattice's two interfaces. For electrons it is the second layer's conduction edge less the first's, and for holes the first layer's valence edge less the second's.", "barriers_eV": {"HSE06": {"electrons": 0.66, "holes": 0.192}, "HSE06 with spin–orbit coupling": {"electrons": 0.66, "holes": 0.194}}, "alignment_as_calculated": "of type I, with both carriers in the first layer, though its smaller barrier is near enough to zero for the method's error to change the type", "fields_along_0001_in_the_superlattices_layers_MV_per_cm": [-3.4, 2.4], "first_layer": {"material": "In0.0625Al0.5625Ga0.375N", "cell": "one special quasirandom structure of 32 atoms", "unstrained_a_by_Vegards_law_A": 3.159, "mean_strain_in_plane_percent": 0.73, "strain_along_growth_axis_percent": -0.1, "mean_tensile_stress_in_plane_GPa": 3.6, "mean_bond_lengths_A": {"Al–N": 1.907, "Ga–N": 1.956, "In–N": 2.096}, "band_gap_eV": {"HSE06": 3.947, "HSE06 with spin–orbit coupling": 3.946}, "HSE06_valleys_above_conduction_edge_eV": {"Γ": [0.0], "U": [1.67, 1.65, 1.65], "K": [2.23], "M": [2.43, 2.42, 2.42]}, "r2SCAN_splitting_of_top_two_valence_bands_by_strain_and_the_cells_low_symmetry_eV": 0.093, "structure_before_relaxing": {"cell_A": [[6.364, 0.0, 0.0], [-3.182, 5.511, 0.0], [0.0, 0.0, 10.148]], "symbols": ["Al", "N", "Al", "N", "Ga", "N", "Ga", "N", "Al", "N", "Al", "N", "Ga", "N", "Ga", "N", "Al", "N", "Ga", "N", "Al", "N", "Al", "N", "Al", "N", "Ga", "N", "Al", "N", "In", "N"], "positions_A": [[0.0, 1.837, 1.268], [0.0, 1.837, 3.171], [1.591, 0.919, 3.805], [1.591, 0.919, 0.634], [0.0, 1.837, 6.342], [0.0, 1.837, 8.245], [1.591, 0.919, 8.879], [1.591, 0.919, 5.708], [-1.591, 4.593, 1.268], [-1.591, 4.593, 3.171], [0.0, 3.674, 3.805], [0.0, 3.674, 0.634], [-1.591, 4.593, 6.342], [-1.591, 4.593, 8.245], [0.0, 3.674, 8.879], [0.0, 3.674, 5.708], [3.182, 1.837, 1.268], [3.182, 1.837, 3.171], [4.773, 0.919, 3.805], [4.773, 0.919, 0.634], [3.182, 1.837, 6.342], [3.182, 1.837, 8.245], [4.773, 0.919, 8.879], [4.773, 0.919, 5.708], [1.591, 4.593, 1.268], [1.591, 4.593, 3.171], [3.182, 3.674, 3.805], [3.182, 3.674, 0.634], [1.591, 4.593, 6.342], [1.591, 4.593, 8.245], [3.182, 3.674, 8.879], [3.182, 3.674, 5.708]]}, "structure_after_relaxing": {"cell_A": [[6.364, 0.0, 0.0], [-3.182, 5.511, 0.0], [0.0, 0.0, 10.182]], "symbols": ["Al", "N", "Al", "N", "Ga", "N", "Ga", "N", "Al", "N", "Al", "N", "Ga", "N", "Ga", "N", "Al", "N", "Ga", "N", "Al", "N", "Al", "N", "Al", "N", "Ga", "N", "Al", "N", "In", "N"], "positions_A": [[-0.003, 1.835, 1.258], [0.03, 1.855, 3.165], [1.586, 0.924, 3.783], [1.596, 0.916, 0.71], [0.002, 1.839, 6.342], [-0.034, 1.818, 8.317], [1.606, 0.919, 8.913], [1.615, 0.949, 5.675], [-1.578, 4.6, 1.32], [-1.552, 4.615, 3.216], [0.002, 3.667, 3.783], [0.0, 3.68, 0.71], [-1.57, 4.605, 6.294], [-1.492, 4.65, 8.226], [0.007, 3.687, 8.913], [0.039, 3.68, 5.675], [3.187, 1.822, 1.298], [3.151, 1.807, 3.181], [4.778, 0.921, 3.8], [4.768, 0.916, 0.647], [3.179, 1.814, 6.315], [3.215, 1.707, 8.201], [4.756, 0.909, 8.894], [4.747, 0.904, 5.745], [1.581, 4.604, 1.298], [1.549, 4.581, 3.181], [3.175, 3.67, 3.797], [3.185, 3.676, 0.861], [1.57, 4.602, 6.315], [1.495, 4.687, 8.201], [3.175, 3.67, 8.911], [3.144, 3.652, 5.778]]}}, "second_layer": {"material": "Al0.875Ga0.125N", "cell": "one special quasirandom structure of 32 atoms", "unstrained_a_by_Vegards_law_A": 3.112, "mean_strain_in_plane_percent": 2.25, "strain_along_growth_axis_percent": -1.19, "mean_tensile_stress_in_plane_GPa": 10.2, "mean_bond_lengths_A": {"Al–N": 1.911, "Ga–N": 1.963}, "band_gap_eV": {"HSE06": 4.8, "HSE06 with spin–orbit coupling": 4.799}, "HSE06_valleys_above_conduction_edge_eV": {"Γ": [0.0], "U": [1.2, 1.2, 1.2], "K": [1.54], "M": [1.73, 1.72, 1.73]}, "r2SCAN_splitting_of_top_two_valence_bands_by_strain_and_the_cells_low_symmetry_eV": 0.385, "structure_before_relaxing": {"cell_A": [[6.364, 0.0, 0.0], [-3.182, 5.511, 0.0], [0.0, 0.0, 9.86]], "symbols": ["Al", "N", "Al", "N", "Al", "N", "Al", "N", "Al", "N", "Al", "N", "Al", "N", "Al", "N", "Al", "N", "Al", "N", "Al", "N", "Ga", "N", "Al", "N", "Al", "N", "Ga", "N", "Al", "N"], "positions_A": [[0.0, 1.837, 1.232], [0.0, 1.837, 3.081], [1.591, 0.919, 3.697], [1.591, 0.919, 0.616], [0.0, 1.837, 6.162], [0.0, 1.837, 8.011], [1.591, 0.919, 8.627], [1.591, 0.919, 5.546], [-1.591, 4.593, 1.232], [-1.591, 4.593, 3.081], [0.0, 3.674, 3.697], [0.0, 3.674, 0.616], [-1.591, 4.593, 6.162], [-1.591, 4.593, 8.011], [0.0, 3.674, 8.627], [0.0, 3.674, 5.546], [3.182, 1.837, 1.232], [3.182, 1.837, 3.081], [4.773, 0.919, 3.697], [4.773, 0.919, 0.616], [3.182, 1.837, 6.162], [3.182, 1.837, 8.011], [4.773, 0.919, 8.627], [4.773, 0.919, 5.546], [1.591, 4.593, 1.232], [1.591, 4.593, 3.081], [3.182, 3.674, 3.697], [3.182, 3.674, 0.616], [1.591, 4.593, 6.162], [1.591, 4.593, 8.011], [3.182, 3.674, 8.627], [3.182, 3.674, 5.546]]}, "structure_after_relaxing": {"cell_A": [[6.364, 0.0, 0.0], [-3.182, 5.511, 0.0], [0.0, 0.0, 9.873]], "symbols": ["Al", "N", "Al", "N", "Al", "N", "Al", "N", "Al", "N", "Al", "N", "Al", "N", "Al", "N", "Al", "N", "Al", "N", "Al", "N", "Ga", "N", "Al", "N", "Al", "N", "Ga", "N", "Al", "N"], "positions_A": [[0.007, 1.839, 1.217], [0.006, 1.837, 3.116], [1.591, 0.917, 3.673], [1.591, 0.919, 0.645], [0.003, 1.838, 6.129], [0.036, 1.859, 8.033], [1.591, 0.919, 8.61], [1.591, 0.915, 5.579], [-1.591, 4.594, 1.206], [-1.591, 4.596, 3.106], [-0.004, 3.674, 3.661], [-0.003, 3.672, 0.653], [-1.591, 4.593, 6.14], [-1.591, 4.593, 8.054], [-0.006, 3.672, 8.621], [-0.039, 3.656, 5.559], [3.175, 1.839, 1.217], [3.176, 1.837, 3.116], [4.773, 0.921, 3.658], [4.773, 0.921, 0.711], [3.179, 1.838, 6.129], [3.146, 1.859, 8.033], [4.773, 0.926, 8.623], [4.773, 0.959, 5.562], [1.591, 4.586, 1.213], [1.591, 4.589, 3.117], [3.186, 3.674, 3.661], [3.185, 3.672, 0.653], [1.591, 4.59, 6.132], [1.591, 4.553, 8.09], [3.188, 3.672, 8.621], [3.221, 3.656, 5.559]]}}, "superlattice_before_relaxing": {"cell_A": [[6.364, 0.0, 0.0], [-3.182, 5.511, 0.0], [0.0, 0.0, 30.082]], "symbols": ["Al", "N", "Al", "N", "Ga", "N", "Ga", "N", "Al", "N", "Al", "N", "Ga", "N", "Ga", "N", "Al", "N", "Ga", "N", "Al", "N", "Al", "N", "Al", "N", "Ga", "N", "Al", "N", "In", "N", "Al", "N", "Al", "N", "Al", "N", "Al", "N", "Al", "N", "Ga", "N", "Al", "N", "Ga", "N", "Al", "N", "Al", "N", "Al", "N", "Al", "N", "Al", "N", "Al", "N", "Al", "N", "Al", "N", "Al", "N", "Al", "N", "Al", "N", "Ga", "N", "Al", "N", "Al", "N", "Ga", "N", "Al", "N", "Al", "N", "Al", "N", "Al", "N", "Al", "N", "Al", "N", "Al", "N", "Al", "N", "Al", "N"], "positions_A": [[-0.003, 1.835, 1.258], [0.03, 1.855, 3.165], [1.586, 0.924, 3.783], [1.596, 0.916, 0.71], [0.002, 1.839, 6.342], [-0.034, 1.818, 8.317], [1.606, 0.919, 8.913], [1.615, 0.949, 5.675], [-1.578, 4.6, 1.32], [-1.552, 4.615, 3.216], [0.002, 3.667, 3.783], [0.0, 3.68, 0.71], [-1.57, 4.605, 6.294], [-1.492, 4.65, 8.226], [0.007, 3.687, 8.913], [0.039, 3.68, 5.675], [3.187, 1.822, 1.298], [3.151, 1.807, 3.181], [4.778, 0.921, 3.8], [4.768, 0.916, 0.647], [3.179, 1.814, 6.315], [3.215, 1.707, 8.201], [4.756, 0.909, 8.894], [4.747, 0.904, 5.745], [1.581, 4.604, 1.298], [1.549, 4.581, 3.181], [3.175, 3.67, 3.797], [3.185, 3.676, 0.861], [1.57, 4.602, 6.315], [1.495, 4.687, 8.201], [3.175, 3.67, 8.911], [3.144, 3.652, 5.778], [-0.003, 1.835, 11.439], [0.03, 1.855, 13.347], [1.586, 0.924, 13.965], [1.596, 0.916, 10.892], [-1.578, 4.6, 11.501], [-1.552, 4.615, 13.397], [0.002, 3.667, 13.965], [0.0, 3.68, 10.892], [3.187, 1.822, 11.48], [3.151, 1.807, 13.363], [4.778, 0.921, 13.982], [4.768, 0.916, 10.829], [1.581, 4.604, 11.48], [1.549, 4.581, 13.363], [3.175, 3.67, 13.979], [3.185, 3.676, 11.042], [0.007, 1.839, 16.49], [0.006, 1.837, 18.388], [1.591, 0.917, 18.945], [1.591, 0.919, 15.917], [0.003, 1.838, 21.402], [0.036, 1.859, 23.305], [1.591, 0.919, 23.883], [1.591, 0.915, 20.852], [-1.591, 4.594, 16.478], [-1.591, 4.596, 18.379], [-0.004, 3.674, 18.934], [-0.003, 3.672, 15.926], [-1.591, 4.593, 21.413], [-1.591, 4.593, 23.327], [-0.006, 3.672, 23.894], [-0.039, 3.656, 20.831], [3.175, 1.839, 16.49], [3.176, 1.837, 18.388], [4.773, 0.921, 18.93], [4.773, 0.921, 15.984], [3.179, 1.838, 21.402], [3.146, 1.859, 23.305], [4.773, 0.926, 23.895], [4.773, 0.959, 20.834], [1.591, 4.586, 16.485], [1.591, 4.589, 18.39], [3.186, 3.674, 18.934], [3.185, 3.672, 15.926], [1.591, 4.59, 21.404], [1.591, 4.553, 23.363], [3.188, 3.672, 23.894], [3.221, 3.656, 20.831], [0.007, 1.839, 26.363], [0.006, 1.837, 28.261], [1.591, 0.917, 28.818], [1.591, 0.919, 25.79], [-1.591, 4.594, 26.351], [-1.591, 4.596, 28.252], [-0.004, 3.674, 28.807], [-0.003, 3.672, 25.799], [3.175, 1.839, 26.363], [3.176, 1.837, 28.261], [4.773, 0.921, 28.803], [4.773, 0.921, 25.857], [1.591, 4.586, 26.358], [1.591, 4.589, 28.263], [3.186, 3.674, 28.807], [3.185, 3.672, 25.799]]}, "superlattice_after_relaxing": {"cell_A": [[6.364, 0.0, 0.0], [-3.182, 5.511, 0.0], [0.0, 0.0, 30.082]], "symbols": ["Al", "N", "Al", "N", "Ga", "N", "Ga", "N", "Al", "N", "Al", "N", "Ga", "N", "Ga", "N", "Al", "N", "Ga", "N", "Al", "N", "Al", "N", "Al", "N", "Ga", "N", "Al", "N", "In", "N", "Al", "N", "Al", "N", "Al", "N", "Al", "N", "Al", "N", "Ga", "N", "Al", "N", "Ga", "N", "Al", "N", "Al", "N", "Al", "N", "Al", "N", "Al", "N", "Al", "N", "Al", "N", "Al", "N", "Al", "N", "Al", "N", "Al", "N", "Ga", "N", "Al", "N", "Al", "N", "Ga", "N", "Al", "N", "Al", "N", "Al", "N", "Al", "N", "Al", "N", "Al", "N", "Al", "N", "Al", "N", "Al", "N"], "positions_A": [[0.002, 1.838, 1.252], [0.034, 1.857, 3.156], [1.589, 0.923, 3.745], [1.589, 0.915, 0.689], [0.003, 1.839, 6.305], [-0.032, 1.819, 8.3], [1.607, 0.921, 8.897], [1.621, 0.948, 5.65], [-1.591, 4.593, 1.263], [-1.56, 4.61, 3.174], [0.003, 3.67, 3.746], [-0.004, 3.674, 0.688], [-1.568, 4.606, 6.271], [-1.489, 4.651, 8.216], [0.01, 3.686, 8.897], [0.04, 3.685, 5.65], [3.18, 1.837, 1.245], [3.149, 1.82, 3.142], [4.775, 0.919, 3.753], [4.775, 0.919, 0.687], [3.182, 1.814, 6.292], [3.218, 1.708, 8.189], [4.76, 0.911, 8.879], [4.746, 0.903, 5.716], [1.59, 4.591, 1.245], [1.56, 4.572, 3.142], [3.177, 3.671, 3.776], [3.185, 3.676, 0.692], [1.571, 4.604, 6.292], [1.498, 4.688, 8.189], [3.177, 3.671, 8.899], [3.145, 3.653, 5.764], [-0.0, 1.837, 11.436], [0.033, 1.857, 13.36], [1.588, 0.92, 13.976], [1.597, 0.918, 10.89], [-1.574, 4.602, 11.492], [-1.546, 4.618, 13.395], [-0.001, 3.671, 13.978], [0.003, 3.68, 10.89], [3.187, 1.822, 11.477], [3.151, 1.804, 13.371], [4.778, 0.921, 13.986], [4.771, 0.917, 10.829], [1.58, 4.605, 11.477], [1.547, 4.582, 13.372], [3.181, 3.674, 13.963], [3.187, 3.677, 11.044], [0.005, 1.839, 16.475], [0.004, 1.837, 18.376], [1.589, 0.915, 18.947], [1.587, 0.921, 15.885], [0.001, 1.838, 21.42], [0.034, 1.858, 23.324], [1.59, 0.918, 23.915], [1.589, 0.915, 20.854], [-1.588, 4.596, 16.463], [-1.59, 4.596, 18.366], [-0.006, 3.673, 18.941], [0.0, 3.67, 15.889], [-1.593, 4.593, 21.43], [-1.593, 4.592, 23.344], [-0.008, 3.671, 23.925], [-0.04, 3.654, 20.837], [3.174, 1.834, 16.478], [3.175, 1.833, 18.378], [4.772, 0.921, 18.938], [4.774, 0.918, 15.95], [3.177, 1.838, 21.418], [3.145, 1.858, 23.323], [4.771, 0.926, 23.93], [4.772, 0.959, 20.841], [1.585, 4.588, 16.482], [1.587, 4.59, 18.384], [3.185, 3.673, 18.934], [3.179, 3.673, 15.938], [1.59, 4.589, 21.425], [1.59, 4.552, 23.384], [3.187, 3.671, 23.926], [3.219, 3.655, 20.834], [0.005, 1.839, 26.411], [0.003, 1.838, 28.309], [1.589, 0.916, 28.874], [1.591, 0.919, 25.825], [-1.592, 4.593, 26.398], [-1.592, 4.593, 28.3], [-0.002, 3.674, 28.871], [-0.004, 3.672, 25.831], [3.175, 1.84, 26.412], [3.177, 1.838, 28.312], [4.774, 0.918, 28.867], [4.772, 0.921, 25.891], [1.59, 4.585, 26.405], [1.591, 4.588, 28.308], [3.183, 3.675, 28.872], [3.184, 3.671, 25.831]]}, "run_times": ["r²SCAN+rVV10 relaxation of a strained layer in VASP, 2 runs (32 atoms): 709 to 1,791 s each on 16 vCPUs (AMD EPYC, Intel Xeon).", "r²SCAN and HSE06 levels of a strained layer in VASP, 2 runs (32 atoms): 1,027 to 2,353 s each on 16 vCPUs (AMD EPYC).", "r²SCAN levels of a strained layer, without and with spin–orbit coupling, in VASP, 2 runs (32 atoms): 379 to 907 s each on 16 vCPUs (AMD EPYC, Intel Xeon).", "r²SCAN relaxation of the superlattice in VASP, 2 runs (96 atoms): 1,240 to 1,299 s each on 60 vCPUs (AMD EPYC)."]}